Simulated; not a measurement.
{"conductor": "TiSi2 (C54)", "space_group": "Fddd", "boundary": "(113) twin boundary", "disorientation_deg": 69, "guest": "Mo in place of Si", "series": ["The resistance that guests add to the (113) twin boundary of TiSi2 (C54)", "The resistance that Mo adds to conductors' grain boundaries"], "method": "Landauer transmission at zero bias between two semi-infinite perfect crystals, from plane-wave PAW DFT in our DFT code, in r²SCAN, PBEsol and LAK (the meta-GGA of Lebeda, Aschebrock and Kümmel), all on one structure. The junction's potential comes from a slab of 128 atoms, with about 15 Å or more of each crystal, k-points that span 38 Å or more, a Gaussian smearing of 0.1 eV and no search for lower electronic states. Each crystal's potential comes from a bulk run of its own. The plane waves fade out smoothly around 450 eV in r²SCAN, 330 eV in PBEsol and 570 eV in LAK. The conductance per area, G, is averaged over the electrons' energies at 300 K, with the atoms at rest, and is summed over 769 inequivalent k-points in r²SCAN, which the program refined. With G₁ and G₂ the perfect crystals' ballistic conductances, the specific resistance is 1/G − (1/G₁ + 1/G₂)/2, a formula that takes the arriving electrons' directions to be randomised. 1 fΩ m² is 10⁻¹⁵ Ω m². Those sizes and methods are of the cell with 2.79 guests per nm². The clean boundary has the same cutoffs, in its own repeat.", "structure_found_by": "The clean boundary is flat, ordered and at 0 K. 7,218 trials on interatomic potentials, ranked by the learned potential PET-MAD, proposed its forms, at the crystal's own composition. r²SCAN relaxed the best in a periodic bicrystal, whose boundaries are about 14 Å apart, and this is the lowest that ended soundly, or the simplest that ties with it. It was then set between two perfect crystals at r²SCAN's lattice, which were held at the offset of that bicrystal's grains, and r²SCAN relaxed the 20 Å between them again, in a slab with about 7 Å or more of each. At 1.4 guests per nm², a learned potential proposed the guest's sites, r²SCAN relaxed 7 of them, and the lowest sound one was taken. Each denser cell starts from that site in a smaller repeat, with no new search, so it needn't be the lowest form at its coverage, and whether it would form wasn't calculated. Every cell was relaxed as a bicrystal with guests at one of its two boundaries, whose grains could part and slide, and then between perfect crystals as the clean one was. The guests are an ordered array, and not a random one. The dilute guest had no moment over 0.1 μB, so no cell has spin.", "tests": "On 15 ordered grain boundaries in 11 conductors, 25 Å of each crystal in the slab changed the resistance by at most 0.5%. Relaxing a region about 10 Å thicker around each of those boundaries changed its resistance by at most 2%. As a second code, SIESTA with TBtrans repeated 200 of our smaller ordered boundaries in PBEsol, on the same structures and by the same formula. Of those, 95 had a guest, and 183 were drawn at random. It gave no result on 2 more. Our DFT code's whole resistance differed from SIESTA's by a median 1.3%, and by at most 20%. In seven null tests, in which the guest was the host's own atom in a shaken supercell, the resistance came within 1.5% of the clean boundary's, and our margin for a real change is twice that. Without the refined run, what the guests add in the main method moved by a median 0.2% of the clean boundary's resistance, and by at most 3%, in 51 cells of 19 cases. A null test at copper's coherent twin was then 3.6% off, so without that run the margin is 7% at a boundary that reflects under a tenth.", "lab_check": "We found no usable measurement of what a known amount of an impurity adds to a boundary's resistance. On elemental metals' clean boundaries this method missed its lab check, as in earlier studies, since real polycrystals resisted up to several times as much.", "the_dilute_site": {"about": "In r²SCAN, PBEsol and RPBE, on r²SCAN's structures, scaled to each method's lattice, at a fixed length and at 0 K. A negative energy favours the boundary over the guest's lowest such site in the bulk. In 20 tests, twice the area moved such an energy by about 0.04 eV on average (3 to 6% of the mean size), and by 0.2 eV at most. The lab check above isn't of these energies.", "sort": "in place of Si", "distance_from_the_boundary's_plane_A": 0.67, "segregation_energy_eV": {"r²SCAN": -1.92, "PBEsol": -1.86, "RPBE": -1.76}}, "by_coverage": [{"guests_per_nm2": 1.4, "guests'_spacing_along_their_rows_and_between_those_A": [8.3, 8.6], "doubts": ["Some of these results are doubtful; see the notes after them."], "results": {"r²SCAN": {"specific_resistance_fOhm_m2": 1.75, "conductance_per_fOhm_m2": 0.293, "perfect_crystal's_ballistic_conductance_per_fOhm_m2": 0.601, "percent_of_channels_reflected": 51.2, "program's_estimate_of_the_k_sum's_error_in_the_conductance_percent": 0.7}, "PBEsol": {"specific_resistance_fOhm_m2": 1.74, "conductance_per_fOhm_m2": 0.2938, "perfect_crystal's_ballistic_conductance_per_fOhm_m2": 0.601, "percent_of_channels_reflected": 51.1, "program's_estimate_of_the_k_sum's_error_in_the_conductance_percent": 0.7}, "LAK": {"specific_resistance_fOhm_m2": 1.72, "conductance_per_fOhm_m2": 0.296, "perfect_crystal's_ballistic_conductance_per_fOhm_m2": 0.605, "percent_of_channels_reflected": 51.1, "program's_estimate_of_the_k_sum's_error_in_the_conductance_percent": 0.7}}, "clean_boundary's_specific_resistance_fOhm_m2": {"r²SCAN": 1.67, "PBEsol": 1.66, "LAK": 1.66}, "added_resistance_fOhm_m2": {"r²SCAN": 0.08, "PBEsol": 0.08, "LAK": 0.06}, "added_as_percent_of_the_clean": {"r²SCAN": 5, "PBEsol": 5, "LAK": 4}, "agreement": "All 3 methods with a value have it raise the resistance, by 4% to 5%.", "in_r²SCAN": {"guest's_neighbours_within_1.25_times_its_shortest_bonds_A": {"Si": [2.62, 2.64, 2.64, 2.66, 2.66, 2.78, 2.81, 3.21], "Ti": [2.65, 2.83, 2.84, 3.09, 3.17]}, "widening_over_the_clean_boundary_A": 0.06, "grains'_slide_from_the_start_A": 0.05, "largest_change_in_a_distance_under_3.5_A_from_the_start_A": 0.04, "guest's_Bader_charge_e": 0.09}, "notes_on_the_results": {"doubts": ["In r²SCAN and PBEsol and LAK this cell or the clean one lacks the second, refined self-consistent run, so their difference is less sure."]}}, {"guests_per_nm2": 2.79, "guests'_spacing_along_their_rows_and_between_those_A": [4.8, 7.5], "doubts": ["Some of these results are doubtful; see the notes after them."], "results": {"r²SCAN": {"specific_resistance_fOhm_m2": 1.8, "conductance_per_fOhm_m2": 0.2888, "perfect_crystal's_ballistic_conductance_per_fOhm_m2": 0.601, "percent_of_channels_reflected": 51.9, "program's_estimate_of_the_k_sum's_error_in_the_conductance_percent": 0.7}, "PBEsol": {"specific_resistance_fOhm_m2": 1.8, "conductance_per_fOhm_m2": 0.2883, "perfect_crystal's_ballistic_conductance_per_fOhm_m2": 0.6, "percent_of_channels_reflected": 52.0, "program's_estimate_of_the_k_sum's_error_in_the_conductance_percent": 0.7}, "LAK": {"specific_resistance_fOhm_m2": 1.76, "conductance_per_fOhm_m2": 0.2929, "perfect_crystal's_ballistic_conductance_per_fOhm_m2": 0.604, "percent_of_channels_reflected": 51.5, "program's_estimate_of_the_k_sum's_error_in_the_conductance_percent": 0.7}}, "clean_boundary's_specific_resistance_fOhm_m2": {"r²SCAN": 1.67, "PBEsol": 1.66, "LAK": 1.66}, "added_resistance_fOhm_m2": {"r²SCAN": 0.13, "PBEsol": 0.15, "LAK": 0.1}, "added_as_percent_of_the_clean": {"r²SCAN": 8, "PBEsol": 9, "LAK": 6}, "agreement": "All 3 methods with a value have it raise the resistance, by 6% to 9%.", "in_r²SCAN": {"guest's_neighbours_within_1.25_times_its_shortest_bonds_A": {"Si": [2.67, 2.68, 2.68, 2.75, 2.78, 2.8, 3.07, 3.12], "Ti": [2.68, 2.79, 2.84, 3.01, 3.22]}, "widening_over_the_clean_boundary_A": 0.11, "grains'_slide_from_the_start_A": 0.19, "largest_change_in_a_distance_under_3.5_A_from_the_start_A": 0.15, "guest's_Bader_charge_e": 0.06}, "notes_on_the_results": {"doubts": ["In r²SCAN and PBEsol and LAK this cell or the clean one lacks the second, refined self-consistent run, so their difference is less sure."]}}], "the_boundary": {"about": "In r²SCAN, for the clean boundary in the periodic bicrystal. A bond joins unlike atoms within 3.47 Å. An atom is disturbed if its neighbours lie, as a root mean square, over a tenth of the shortest bond from their places in either grain.", "lattice_constants_A": [4.779, 8.228, 8.521], "energy_J_m2": 1.369, "excess_volume_A3_per_A2": 0.21, "repeat's_area_A2": 35.8, "the_boundary's_plane_is": "no mirror or glide plane", "disturbed_atoms_per_nm2": 33.5, "net_bonds_missing_per_nm2": 5.6, "shortest_distances_A": {"bicrystal": {"Si–Si": 2.27, "Si–Ti": 2.44, "Ti–Ti": 3.12}, "bulk": {"Si–Si": 2.52, "Si–Ti": 2.55, "Ti–Ti": 3.19}}}, "structure_at_2.79_guests_per_nm2": {"guest's_place_among_the_atoms_between_counted_from_0": 26, "repeat_in_the_plane_A": [[4.7576, 0.0, 0.0], [-1.1574, 7.5218, 0.0]], "lower_crystal": {"fills_the_heights_below_A": 4.012, "vectors_A": [[-4.7576, 0.0, 0.0], [1.1574, -7.5218, 0.0], [-2.3574, 3.4055, 2.3408]], "atoms_A": [["Ti", 4.76, 3.461, 8.986], ["Ti", 5.938, 2.965, 6.06], ["Si", 8.273, 1.915, 2.754], ["Si", 5.961, 3.022, 3.514], ["Si", 8.34, 1.815, 5.27], ["Si", 3.537, 4.114, 6.85]]}, "atoms_between_A": [["Ti", 3.561, 4.171, 4.302], ["Si", 1.138, 0.708, 4.506], ["Si", 1.156, 5.32, 5.093], ["Si", 3.582, 1.813, 5.263], ["Si", 3.606, 6.429, 5.851], ["Ti", 1.182, 2.965, 6.053], ["Ti", 2.362, 0.05, 6.639], ["Si", 3.54, 4.113, 6.852], ["Si", -0.037, 1.204, 7.435], ["Si", 1.227, 5.212, 7.618], ["Si", 2.407, 2.314, 8.181], ["Ti", 3.574, 6.372, 8.391], ["Ti", 0.005, 3.447, 8.999], ["Si", 2.335, 0.008, 9.18], ["Si", 2.367, 4.61, 9.807], ["Si", 0.04, 1.082, 9.964], ["Si", 0.056, 5.732, 10.488], ["Ti", 2.369, 2.254, 10.718], ["Ti", 2.401, 6.837, 11.321], ["Si", -0.027, 3.429, 11.559], ["Si", 1.224, 0.492, 12.236], ["Si", 2.503, 4.475, 12.476], ["Si", 3.68, 1.548, 12.659], ["Ti", 0.057, 5.625, 12.978], ["Ti", 1.199, 2.664, 13.8], ["Si", 2.549, 6.743, 13.845], ["Mo", 0.128, 7.41, 14.971], ["Si", 3.485, 1.594, 14.982], ["Si", 1.242, 4.974, 15.122], ["Ti", 3.607, 4.138, 15.595], ["Si", 1.215, 2.665, 16.39], ["Ti", 2.471, 6.948, 16.404], ["Si", 0.05, 5.835, 17.132], ["Si", 3.551, 1.783, 17.379], ["Si", 2.384, 4.624, 17.826], ["Ti", 1.208, 0.65, 18.094], ["Ti", 0.071, 3.543, 18.635], ["Si", 2.461, 6.972, 18.903], ["Si", 2.422, 2.393, 19.489], ["Si", 0.001, 5.892, 19.637], ["Si", -0.013, 1.277, 20.223], ["Ti", 2.406, 4.748, 20.411], ["Ti", 2.382, 0.135, 21.015], ["Si", 0.047, 3.592, 21.196], ["Si", 3.631, 6.499, 21.807], ["Si", 2.368, 2.491, 21.984], ["Si", 1.188, 5.39, 22.555], ["Ti", 0.01, 1.34, 22.759], ["Ti", 3.591, 4.247, 23.344], ["Si", 2.411, 0.188, 23.555], ["Si", 1.229, 3.099, 24.144], ["Si", 3.563, 6.605, 24.313]], "upper_crystal": {"fills_the_heights_above_A": 24.605, "vectors_A": [[4.7576, 0.0, 0.0], [-1.1574, 7.5218, 0.0], [2.3574, -3.4055, 2.3408]], "atoms_A": [["Ti", -1.171, 4.247, 23.347], ["Ti", -2.35, 4.743, 20.42], ["Si", -4.685, 5.793, 17.114], ["Si", -2.372, 4.686, 17.875], ["Si", -4.751, 5.893, 19.63], ["Si", 0.051, 3.594, 21.211]]}}, "run_times": ["r²SCAN relaxation between two leads, in our DFT code (88 atoms): 13 s on one H200.", "r²SCAN relaxation of a bicrystal and its third vector, in our DFT code, 2 runs (144 atoms): 128 to 223 s each on 32 vCPUs (AMD EPYC 9755, Intel Xeon).", "r²SCAN relaxation between two leads, in our DFT code, 2 runs (88 to 176 atoms): 103 to 205 s each on 32 vCPUs (Intel Xeon).", "r²SCAN transmission in our DFT code, 3 runs (128 to 256 atoms): 1,328 to 4,115 s each on 32 vCPUs (Intel Xeon).", "PBEsol transmission in our DFT code, 3 runs (128 to 256 atoms): 808 to 3,370 s each on 32 vCPUs (AMD EPYC, AMD EPYC 9755).", "LAK transmission in our DFT code, 3 runs (128 to 256 atoms): 1,618 to 3,324 s each on 32 vCPUs (AMD EPYC, Intel Xeon).", "r²SCAN relaxation of a bicrystal and its third vector, in our DFT code, 2 runs (72 atoms): 75 to 120 s each on 16 vCPUs (Intel Xeon, Intel Xeon 6975P-C)."]}